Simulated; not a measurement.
{"series": "the reactions of one O vacancy (at O194, a vacancy of O) in a stack of amorphous Al₂O₃ on amorphous In₃GaZn₂O₈, by the reagent", "what_changes": "the reagent", "about": "These values are gathered from the members' own records, and the series may have further members that aren't given here. A pair of members is compared in the methods that have both. The methods disagree on it if two put it in opposite orders, each by more than any stated margin, and it's otherwise too close to tell if one is within that margin. Signs are counted likewise. A percentage is null where the mean size is within the margin. Agreement between methods doesn't show that they're right.", "quantities": [{"quantity": "the barrier from the start, in eV", "methods_and_checks": [{"for": ["H that leaves", "a proton that strips its H"], "about": "Plane-wave PAW DFT, with waves that fade out about a cutoff of 510 eV and end at 561, the one k-point (¼, ¼, ¼) and 0.01 eV of Gaussian smearing. A learned potential proposed each route, and r²SCAN and HSE06 each relaxed its ends and its elastic band, unless a member's note says otherwise. The other hybrids are single points on HSE06's path, and the other functionals on r²SCAN's. Each member has its own lowest route, so the partner atoms can differ, as well as what the series changes. A route has a start and an end. Each is this route's own local minimum, with the reactants or the products side by side, and their lowest form can lie well under it. Against 10 measured activation energies of H₂'s reaction with dangling bonds and of the H's loss, with zero-point terms, HSE06 was 0.35 eV off on average (16% of their size). That missed our marks, but beat predicting no change between like cases. The others' mean misses were: HISS 0.36 eV (17%), r²SCAN 0.39 eV (18%). At the Si and Ge of a channel, its barriers counted from H₂ in the gas were on average 0.33 eV too low (21%), and its energies to free an H atom 0.48 eV too high (18%). Some of the measured barriers count from H₂ dissolved in the oxide, which could move that first error by 0.1 eV (6%) either way. Those are all in Si, SiGe, SiC or SiO₂, and no other material's, passivant's or step's energy was checked."}, {"for": ["H₂"], "about": "Plane-wave PAW DFT, with waves that fade out about a cutoff of 510 eV and end at 561, the one k-point (¼, ¼, ¼) and 0.01 eV of Gaussian smearing. A learned potential proposed each route, and r²SCAN and HSE06 each relaxed its ends and its elastic band, unless a member's note says otherwise. The other hybrids are single points on HSE06's path, and the other functionals on r²SCAN's. Each member has its own lowest route, so the partner atoms can differ, as well as what the series changes. A route has a start and an end. Each is this route's own local minimum, with the reactants or the products side by side, and their lowest form can lie well under it. A site alone was relaxed once from the clean stack's structure, with no search for lower forms. Against 10 measured activation energies of H₂'s reaction with dangling bonds and of the H's loss, with zero-point terms, HSE06 was 0.35 eV off on average (16% of their size). That missed our marks, but beat predicting no change between like cases. The others' mean misses were: HISS 0.36 eV (17%), r²SCAN 0.39 eV (18%). At the Si and Ge of a channel, its barriers counted from H₂ in the gas were on average 0.33 eV too low (21%), and its energies to free an H atom 0.48 eV too high (18%). Some of the measured barriers count from H₂ dissolved in the oxide, which could move that first error by 0.1 eV (6%) either way. Those are all in Si, SiGe, SiC or SiO₂, and no other material's, passivant's or step's energy was checked."}], "members": [{"member": "H that leaves", "note": "The step is H in the O vacancy → the vacancy + H on a nearby anion, in a cell of charge +1. In r²SCAN another route's end, with the products placed otherwise, lies 0.50 eV under this one's, so the barrier from there is that much higher.", "HSE06": 1.98, "HISS": 2.22, "r²SCAN": 2.01}, {"member": "H₂", "note": "The step is the O vacancy + H₂ → 2 H on its cations. In r²SCAN another route's start, with the reactants placed otherwise, lies 0.22 eV under this one's, so the barrier from there is that much higher.", "HSE06": 0.8, "HISS": 0.88, "r²SCAN": 0.68, "r²SCAN+rVV10": 0.67, "RPBE": 0.76}, {"member": "a proton that strips its H", "note": "The step is H in the O vacancy + H on a nearby anion → the vacancy + H₂, in a cell of charge +2. In r²SCAN another route's start, with the reactants placed otherwise, lies 0.32 eV under this one's, so the barrier from there is that much higher. In r²SCAN another route's end, with the products placed otherwise, lies 0.33 eV under this one's, so the barrier from there is that much higher.", "HSE06": 1.19, "HISS": 1.25, "r²SCAN": 1.08}], "agreement": {"margin": 0.05, "all methods": {"on_each_member's_sign": {"agree": 3, "disagree": 0}, "on_each_pair's_order": {"agree": 3, "disagree": 0}}, "HISS against HSE06": {"on_each_member's_sign": {"agree": 3, "disagree": 0}, "on_each_pair's_order": {"agree": 3, "disagree": 0}, "mean_difference": 0.127, "mean_absolute_difference_as_percent_of_the_mean_size": 9.6, "mean_absolute_difference_in_changes_between_members_as_percent_of_their_mean_size": 15.3}, "r²SCAN against HSE06": {"on_each_member's_sign": {"agree": 3, "disagree": 0}, "on_each_pair's_order": {"agree": 3, "disagree": 0}, "mean_difference": -0.0667, "mean_absolute_difference_as_percent_of_the_mean_size": 6.5, "mean_absolute_difference_in_changes_between_members_as_percent_of_their_mean_size": 12.7}}}, {"quantity": "the reverse barrier, in eV", "methods_and_checks": [{"for": ["H that leaves", "a proton that strips its H"], "about": "Plane-wave PAW DFT, with waves that fade out about a cutoff of 510 eV and end at 561, the one k-point (¼, ¼, ¼) and 0.01 eV of Gaussian smearing. A learned potential proposed each route, and r²SCAN and HSE06 each relaxed its ends and its elastic band, unless a member's note says otherwise. The other hybrids are single points on HSE06's path, and the other functionals on r²SCAN's. Each member has its own lowest route, so the partner atoms can differ, as well as what the series changes. A route has a start and an end. Each is this route's own local minimum, with the reactants or the products side by side, and their lowest form can lie well under it. Against 10 measured activation energies of H₂'s reaction with dangling bonds and of the H's loss, with zero-point terms, HSE06 was 0.35 eV off on average (16% of their size). That missed our marks, but beat predicting no change between like cases. The others' mean misses were: HISS 0.36 eV (17%), r²SCAN 0.39 eV (18%). At the Si and Ge of a channel, its barriers counted from H₂ in the gas were on average 0.33 eV too low (21%), and its energies to free an H atom 0.48 eV too high (18%). Some of the measured barriers count from H₂ dissolved in the oxide, which could move that first error by 0.1 eV (6%) either way. Those are all in Si, SiGe, SiC or SiO₂, and no other material's, passivant's or step's energy was checked."}, {"for": ["H₂"], "about": "Plane-wave PAW DFT, with waves that fade out about a cutoff of 510 eV and end at 561, the one k-point (¼, ¼, ¼) and 0.01 eV of Gaussian smearing. A learned potential proposed each route, and r²SCAN and HSE06 each relaxed its ends and its elastic band, unless a member's note says otherwise. The other hybrids are single points on HSE06's path, and the other functionals on r²SCAN's. Each member has its own lowest route, so the partner atoms can differ, as well as what the series changes. A route has a start and an end. Each is this route's own local minimum, with the reactants or the products side by side, and their lowest form can lie well under it. A site alone was relaxed once from the clean stack's structure, with no search for lower forms. Against 10 measured activation energies of H₂'s reaction with dangling bonds and of the H's loss, with zero-point terms, HSE06 was 0.35 eV off on average (16% of their size). That missed our marks, but beat predicting no change between like cases. The others' mean misses were: HISS 0.36 eV (17%), r²SCAN 0.39 eV (18%). At the Si and Ge of a channel, its barriers counted from H₂ in the gas were on average 0.33 eV too low (21%), and its energies to free an H atom 0.48 eV too high (18%). Some of the measured barriers count from H₂ dissolved in the oxide, which could move that first error by 0.1 eV (6%) either way. Those are all in Si, SiGe, SiC or SiO₂, and no other material's, passivant's or step's energy was checked."}], "members": [{"member": "H that leaves", "note": "The step is H in the O vacancy → the vacancy + H on a nearby anion, in a cell of charge +1. In r²SCAN another route's end, with the products placed otherwise, lies 0.50 eV under this one's, so the barrier from there is that much higher.", "HSE06": 0.74, "HISS": 0.77, "r²SCAN": 0.6}, {"member": "H₂", "note": "The step is the O vacancy + H₂ → 2 H on its cations. In r²SCAN another route's start, with the reactants placed otherwise, lies 0.22 eV under this one's, so the barrier from there is that much higher.", "HSE06": 2.26, "HISS": 2.51, "r²SCAN": 2.29, "r²SCAN+rVV10": 2.26, "RPBE": 2.04}, {"member": "a proton that strips its H", "note": "The step is H in the O vacancy + H on a nearby anion → the vacancy + H₂, in a cell of charge +2. In r²SCAN another route's start, with the reactants placed otherwise, lies 0.32 eV under this one's, so the barrier from there is that much higher. In r²SCAN another route's end, with the products placed otherwise, lies 0.33 eV under this one's, so the barrier from there is that much higher.", "HSE06": 0.45, "HISS": 0.48, "r²SCAN": 0.4}], "agreement": {"margin": 0.05, "all methods": {"on_each_member's_sign": {"agree": 3, "disagree": 0}, "on_each_pair's_order": {"agree": 3, "disagree": 0}}, "HISS against HSE06": {"on_each_member's_sign": {"agree": 3, "disagree": 0}, "on_each_pair's_order": {"agree": 3, "disagree": 0}, "mean_difference": 0.103, "mean_absolute_difference_as_percent_of_the_mean_size": 9.0, "mean_absolute_difference_in_changes_between_members_as_percent_of_their_mean_size": 12.2}, "r²SCAN against HSE06": {"on_each_member's_sign": {"agree": 3, "disagree": 0}, "on_each_pair's_order": {"agree": 3, "disagree": 0}, "mean_difference": -0.0533, "mean_absolute_difference_as_percent_of_the_mean_size": 6.4, "mean_absolute_difference_in_changes_between_members_as_percent_of_their_mean_size": 9.4}}}, {"quantity": "the reaction energy, in eV", "methods_and_checks": [{"for": ["H that leaves", "a proton that strips its H"], "about": "Plane-wave PAW DFT, with waves that fade out about a cutoff of 510 eV and end at 561, the one k-point (¼, ¼, ¼) and 0.01 eV of Gaussian smearing. A learned potential proposed each route, and r²SCAN and HSE06 each relaxed its ends and its elastic band, unless a member's note says otherwise. The other hybrids are single points on HSE06's path, and the other functionals on r²SCAN's. Each member has its own lowest route, so the partner atoms can differ, as well as what the series changes. A route has a start and an end. Each is this route's own local minimum, with the reactants or the products side by side, and their lowest form can lie well under it. Against 10 measured activation energies of H₂'s reaction with dangling bonds and of the H's loss, with zero-point terms, HSE06 was 0.35 eV off on average (16% of their size). That missed our marks, but beat predicting no change between like cases. The others' mean misses were: HISS 0.36 eV (17%), r²SCAN 0.39 eV (18%). At the Si and Ge of a channel, its barriers counted from H₂ in the gas were on average 0.33 eV too low (21%), and its energies to free an H atom 0.48 eV too high (18%). Some of the measured barriers count from H₂ dissolved in the oxide, which could move that first error by 0.1 eV (6%) either way. Those are all in Si, SiGe, SiC or SiO₂, and no other material's, passivant's or step's energy was checked."}, {"for": ["H₂"], "about": "Plane-wave PAW DFT, with waves that fade out about a cutoff of 510 eV and end at 561, the one k-point (¼, ¼, ¼) and 0.01 eV of Gaussian smearing. A learned potential proposed each route, and r²SCAN and HSE06 each relaxed its ends and its elastic band, unless a member's note says otherwise. The other hybrids are single points on HSE06's path, and the other functionals on r²SCAN's. Each member has its own lowest route, so the partner atoms can differ, as well as what the series changes. A route has a start and an end. Each is this route's own local minimum, with the reactants or the products side by side, and their lowest form can lie well under it. A site alone was relaxed once from the clean stack's structure, with no search for lower forms. Against 10 measured activation energies of H₂'s reaction with dangling bonds and of the H's loss, with zero-point terms, HSE06 was 0.35 eV off on average (16% of their size). That missed our marks, but beat predicting no change between like cases. The others' mean misses were: HISS 0.36 eV (17%), r²SCAN 0.39 eV (18%). At the Si and Ge of a channel, its barriers counted from H₂ in the gas were on average 0.33 eV too low (21%), and its energies to free an H atom 0.48 eV too high (18%). Some of the measured barriers count from H₂ dissolved in the oxide, which could move that first error by 0.1 eV (6%) either way. Those are all in Si, SiGe, SiC or SiO₂, and no other material's, passivant's or step's energy was checked."}], "members": [{"member": "H that leaves", "note": "The step is H in the O vacancy → the vacancy + H on a nearby anion, in a cell of charge +1. In r²SCAN another route's end, with the products placed otherwise, lies 0.50 eV under this one's, so the barrier from there is that much higher.", "HSE06": 1.24, "HISS": 1.46, "r²SCAN": 1.41}, {"member": "H₂", "note": "The step is the O vacancy + H₂ → 2 H on its cations. In r²SCAN another route's start, with the reactants placed otherwise, lies 0.22 eV under this one's, so the barrier from there is that much higher.", "HSE06": -1.46, "HISS": -1.64, "r²SCAN": -1.62, "r²SCAN+rVV10": -1.6, "RPBE": -1.28}, {"member": "a proton that strips its H", "note": "The step is H in the O vacancy + H on a nearby anion → the vacancy + H₂, in a cell of charge +2. In r²SCAN another route's start, with the reactants placed otherwise, lies 0.32 eV under this one's, so the barrier from there is that much higher. In r²SCAN another route's end, with the products placed otherwise, lies 0.33 eV under this one's, so the barrier from there is that much higher.", "HSE06": 0.74, "HISS": 0.77, "r²SCAN": 0.68}], "agreement": {"margin": 0.05, "all methods": {"on_each_member's_sign": {"agree": 3, "disagree": 0}, "on_each_pair's_order": {"agree": 3, "disagree": 0}}, "HISS against HSE06": {"on_each_member's_sign": {"agree": 3, "disagree": 0}, "on_each_pair's_order": {"agree": 3, "disagree": 0}, "mean_difference": 0.0233, "mean_absolute_difference_as_percent_of_the_mean_size": 12.5, "mean_absolute_difference_in_changes_between_members_as_percent_of_their_mean_size": 14.8}, "r²SCAN against HSE06": {"on_each_member's_sign": {"agree": 3, "disagree": 0}, "on_each_pair's_order": {"agree": 3, "disagree": 0}, "mean_difference": -0.0167, "mean_absolute_difference_as_percent_of_the_mean_size": 11.3, "mean_absolute_difference_in_changes_between_members_as_percent_of_their_mean_size": 12.2}}}]}